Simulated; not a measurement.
{"molecule": "Nb(NH2)5", "what": "The cross section and rate for the ionisation of pentaamidoniobium by electrons, with its polarisability, in the gas", "formula": "H10N5Nb", "ligands": {"NH2": "amido"}, "about": "Each species is calculated as one molecule in vacuum, in its lowest form found. Molecules are chosen to fill series, and some have never been made.", "series": ["The ions of NbX5, in the gas", "The ions of Nb(NH2)ₙ, in the gas"], "method": {"structure": "The lowest form found of the neutral, a singlet, from starts that the learned potential OrbMol-v2 proposed. It was relaxed in ωB97X-D3(BJ), in PySCF.", "cross_section": "The binary-encounter-Bethe (BEB) model of Kim and Rudd (Phys. Rev. A 50, 3954), a formula with no fitted constant, on the binding and kinetic energies of Hartree–Fock orbitals from PySCF 2.15.1. Those are in def2-TZVP. The level with the largest share (100%) of the orbital that ωB97X-D3(BJ)'s ion lacks is moved to ωB97M-V's vertical ionisation energy, as is any that lies above that, and the others keep Hartree–Fock's energies, which are often too deep. The rates depend strongly on those levels, so they're rougher than the peak. It's the total over all the ions that a collision gives, but leaves out excitation followed by autoionisation. Orbitals of like energies are listed together. Atoms beyond Ne have that basis uncontracted, and SBKJC core potentials, after Huo and Kim (Chem. Phys. Lett. 319, 576). Ionisation from those cores is left out.", "on_G₀W₀'s_levels": "The same sum, on ωB97X-D3(BJ)'s orbitals in that basis, with their binding energies from PySCF's G₀W₀ (density-fitted, by analytic continuation), and with no level moved. Each estimates a band of the photoelectron spectrum, without spin–orbit coupling, though beyond about 20 eV a real band often breaks up into satellites. Levels that DFT puts deeper than 40 eV only keep DFT's energies, and are marked so. A level's make-up is Löwdin's, in the free atoms' orbitals.", "dipole_and_polarisability": "ωB97M-V without its VV10 term, in PySCF, with all electrons in x2c-TZVPPall and diffuse functions. The polarisability is the electronic part alone, from the dipole in small static fields."}, "checks_against_measurements": ["On 1 measured peak cross section of a transition metal's compound, BEB on Hartree–Fock's levels is off by 0.30 Å² (2.0%), but that is too few to judge. BEB on G₀W₀'s levels is off by 9.7%.", "The rates, and the cross sections away from the peak, aren't checked.", "On 23 measured first photoelectron bands of transition metals' compounds (mostly closed shells), G₀W₀ is off by a mean of 0.25 eV (2.6%) and at most 0.7 eV, which passes the limit of 5% that was set beforehand. Their deeper levels aren't checked.", "On 16 measured polarisabilities (of hydrides, halides, three metallocenes and OsO4), ωB97M-V is off by a mean of 0.31 Å³ (3.6%), which passes the limit of 6% that was set beforehand, as do its trends. It had no case like this one, so this counts as unchecked."], "doubts": ["Some of these results are doubtful; see the notes after them."], "vertical_ionisation_energy_eV": {"ωB97M-V": 8.55, "PBE0-D3(BJ)": 8.13, "r²SCAN-D4": 7.87, "B2GP-PLYP-D3(BJ)": 8.56, "CCSD(T)": 8.46}, "Hartree–Fock_orbitals_[binding_eV,kinetic_eV,electrons]": [[9.7, 41.6, 2, "moved to the ionisation energy"], [10.4, 39.2, 6], [11.3, 39.0, 2], [12.7, 46.9, 2], [13.8, 44.4, 2], [14.9, 41.4, 4], [15.4, 41.7, 2], [16.6, 36.0, 4], [17.4, 33.8, 4], [17.6, 34.9, 2], [29.2, 51.0, 6], [29.9, 49.7, 4], [47.5, 45.6, 6], [77.1, 31.3, 2], [422.1, 601.9, 10]], "BEB_cross_section_Å²": {"10 eV": 0.238, "12 eV": 1.16, "15 eV": 3.0, "20 eV": 6.7, "30 eV": 12.0, "50 eV": 16.6, "70 eV": 17.7, "100 eV": 17.5, "200 eV": 14.1, "500 eV": 8.41, "1000 eV": 5.13}, "its_peak": {"eV": 78, "Å²": 17.8}, "BEB_rate_coefficient_for_Maxwellian_electrons_m³_per_s": {"kT = 2 eV": {"value": 5.8e-16, "with_the_methods'_highest_and_lowest_ionisation_energies": [5.8e-16, 7.4e-16]}, "kT = 3 eV": {"value": 4.2e-15, "with_the_methods'_highest_and_lowest_ionisation_energies": [4.2e-15, 4.8e-15]}, "kT = 5 eV": {"value": 2.5e-14, "with_the_methods'_highest_and_lowest_ionisation_energies": [2.5e-14, 2.7e-14]}, "kT = 10 eV": {"value": 1.2e-13, "with_the_methods'_highest_and_lowest_ionisation_energies": [1.2e-13, 1.3e-13]}}, "on_G₀W₀'s_levels": {"G₀W₀_levels_[binding_eV,kinetic_eV,electrons,make-up]": [[8.5, 43.4, 2, "97% N 2p"], [9.2, 40.5, 6, "86% N 2p"], [10.0, 40.4, 2, "84% N 2p"], [11.2, 48.6, 2, "74% N 2p"], [12.1, 45.6, 2, "68% N 2p"], [13.0, 42.6, 2, "67% N 2p"], [13.4, 42.8, 4, "67% N 2p"], [15.3, 36.9, 4, "64% N 2p, 32% H 1s"], [16.0, 34.3, 4, "64% N 2p, 30% H 1s"], [16.2, 35.6, 2, "64% N 2p, 30% H 1s"], [25.1, 51.4, 8, "61% N 2s, 30% H 1s"], [25.8, 50.4, 2, "62% N 2s, 29% H 1s"], [41.9, 45.3, 6, "96% Nb 4p", "DFT's"], [67.2, 31.3, 2, "95% Nb 4s", "DFT's"], [390.9, 601.4, 10, "100% N 1s", "DFT's"]], "BEB_cross_section_Å²": {"10 eV": 0.567, "12 eV": 2.04, "15 eV": 4.63, "20 eV": 9.2, "30 eV": 15.2, "50 eV": 20.0, "70 eV": 21.1, "100 eV": 20.5, "200 eV": 16.3, "500 eV": 9.61, "1000 eV": 5.83}, "its_peak": {"eV": 74, "Å²": 21.1}, "BEB_rate_coefficient_for_Maxwellian_electrons_m³_per_s": {"kT = 2 eV": 9.8e-16, "kT = 3 eV": 6.5e-15, "kT = 5 eV": 3.6e-14, "kT = 10 eV": 1.6e-13}, "agreement": "Its first level, at 8.54 eV, is within 1% of ωB97M-V's vertical ionisation energy. Its peak is 18% above that on Hartree–Fock's levels, and its rate at kT = 3 eV is 54% above theirs."}, "in_ωB97M-V": {"dipole_moment_D": 0.21, "mean_polarisability_Å³": 14.7}, "atoms_in_ωB97X-D3(BJ)_Å": "Nb 0.000 0.000 0.000; N -0.582 -0.210 1.924; H -0.001 -0.281 2.749; H -1.531 0.009 2.202; N 1.284 -1.459 0.469; H 1.228 -1.988 1.327; H 2.162 -1.607 -0.006; N -1.652 -0.571 -0.915; H -2.026 -1.510 -0.893; H -2.241 0.036 -1.468; N 1.159 0.408 -1.605; H 1.995 0.975 -1.645; H 1.105 -0.166 -2.438; N 0.174 1.963 0.340; H 0.557 2.608 -0.336; H 0.094 2.381 1.254", "notes_on_the_results": {"doubts": ["In the reference determinant of CCSD(T), Nb(NH2)5⁺ at the neutral's structure is a mixture of spins (⟨S²⟩ is 0.93, against 0.75 for a pure doublet), which makes CCSD(T) and B2GP-PLYP-D3(BJ) less sure."]}, "run_times": ["ωB97X-D3(BJ) relaxations of a neutral species, with its vibrations, and its single points in four functionals and with spin–orbit coupling, and its ions at that structure, its Hartree–Fock orbitals and its dipole in small fields, in PySCF (16 atoms): 868 s on 8 vCPUs (Intel Xeon).", "ωB97X-D3(BJ) single points of a neutral and its cation, with the neutral's Hartree–Fock orbitals and G0W0 levels, in PySCF (16 atoms): 78 s on 8 vCPUs (AMD EPYC)."]}